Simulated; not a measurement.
{"formula": "Tl2AgBr3Cl", "space_group": "Amm2", "property": "effective masses", "method": {"name": "r²SCAN+rVV10 without spin–orbit coupling or phonons, as the bare bands' conductivity masses, averaged over each edge's carriers at 300 K", "program": "The DFT code and BoltzTraP2 26.3.1", "known_error": "We have no test on magnets, whose masses depend strongly on the functional."}, "notes": ["A carrier's mass is the harmonic mean over directions.", "The distance to the next band is the least at one k-point, among the states within 0.1 eV of the edge.", "Spin–orbit coupling on its heavy atoms can change the masses markedly.", "The moments are held in their order, which a real crystal may have lost at 300 K. Another order, even of nearly the same energy, can halve or double a heavy mass.", "Values are capped at 50 mₑ. A heavier mass is only rough, and the interpolation's noise can make it far too light.", "The remaining notes are on the crystal's structure and ground state.", "r²SCAN+rVV10 can choose the wrong magnetic order, or give one to a crystal that really has none."], "caution": "Some of these results are doubtful; see the notes after them.", "structure": {"cell": {"a": 4.15, "b": 10.316, "c": 10.708}, "sites": [["Tl", "4d", 0, 0.2406, 0], ["Ag", "2b", 0.5, 0, 0.2519], ["Br", "2b", 0.5, 0, 0.491], ["Br", "4e", 0.5, 0.2504, 0.2509], ["Cl", "2b", 0.5, 0, 0.0222]], "relaxed_in": "r²SCAN+rVV10", "starting_structure": "a calculated one from the Open Quantum Materials Database"}, "values": {"electron_mass_mₑ": 1.9, "electron_masses_by_direction_mₑ": {"along c": 0.89, "along b": 2.1, "along a": "over 50"}, "electron_density_of_states_mass_mₑ": 5.5, "effective_density_of_conduction_states_at_300_K_per_cm3": 3.2e+20, "distance_to_the_next_conduction_band_of_its_spin_eV": 2.93, "hole_mass_mₑ": 0.54, "hole_masses_by_direction_mₑ": {"along a": 0.44, "along c": 0.51, "along b": 0.77}, "hole_density_of_states_mass_mₑ": 0.52, "effective_density_of_valence_states_at_300_K_per_cm3": 9.5e+18, "distance_to_the_next_valence_band_of_its_spin_eV": 0.25}, "ground_state": {"method": "r²SCAN+rVV10", "program": "dft", "energy_above_hull_meV_per_atom": 72, "magnetic_order": "antiferromagnetic"}, "notes_on_the_results": {"notes": ["Electrons: 0.89 mₑ along c, 2.13 along b and 130 along a, with a harmonic mean of 1.87. Their density-of-states mass, with all bands and valleys, is 5.49 mₑ. At the edge's own wavevector, the next band of its spin lies 3.71 eV higher. Among the states within 0.1 eV of the edge, that vertical distance falls to about 2.93 eV.", "The gap of these bands, 0.26 eV, is well under HSE06's, 0.81, so their edges may be other states than the real ones, or have other shapes.", "The magnetic cell is twice as large as the crystal's primitive cell. That folds the bands, so the next band can be the same one, brought from another wavevector.", "The remaining notes are on the crystal's structure and ground state.", "In r²SCAN+rVV10, a gap as narrow as this crystal's is often half the real one, or less."]}, "run_times": {"this_property": ["r²SCAN+rVV10 single point with band energies, 6 runs (14 atoms, 96 k-points, spin-polarised): from 10 s (bands at 21 k-points) to 2.2 min (bands at 259 k-points) on 16 vCPUs, summing to 5.8 min.", "BoltzTraP2, band interpolation and Boltzmann transport (14 atoms, 6 bands, 451 irreducible k-points): 10 s on 4 vCPUs (Intel Xeon).", "Together these used 93 vCPU-minutes."]}}